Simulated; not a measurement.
{"formula": "BaLa2CoS5", "space_group": "I4/mcm", "property": "phonon spectrum", "method": {"name": "harmonic phonons by finite displacements in r²SCAN", "program": "The DFT code for the forces and phonopy 4.13 for the interpolation, with our own scripts for the force constants and sums", "known_error": "In our tests of r²SCAN on magnetic insulators, mostly with a U, the highest optical frequency at Γ, without any longitudinal shift, was typically 1% from the measured one and at worst 35% (17 crystals), and the entropy, which lacks the spins' part, up to 22% too low (4)."}, "notes": ["The force constants are from frozen waves at 4 distinct wavevectors, on a superlattice that is at least 15 Å across.", "The LO–TO splitting is from Born charges and ε∞ found by perturbation theory with PBEsol+U, on the crystal as relaxed in PBEsol+U, with a U of 3.32 eV on Co, so the longitudinal modes and the highest frequency are less sure than the rest.", "The optical frequencies at Γ are without the shift of the longitudinal modes.", "The sums over the modes are given whether or not the crystal survives to each temperature, and leave out anharmonicity, thermal expansion and the spins' part.", "An instability between the calculated wavevectors could be missed, as could a weak one to a uniform strain.", "The Debye temperature is that of a Debye spectrum with the same mean frequency, and can lie far from the usual one, which rests on the sound waves.", "The dispersion's lines are in the reciprocal axes of the conventional cell, and run from Γ up to the wave that doubles the primitive cell. A point with * is interpolated, which is least sure for the lowest branches, and can make a real mode imaginary. At ζ = 0 the longitudinal modes have their shift for that direction.", "Wavevectors q are in the reciprocal axes of the conventional cell.", "The remaining notes are on the crystal's structure and ground state.", "r²SCAN can choose the wrong magnetic order, or give one to a crystal that really has none."], "caution": "The crystal's structure or ground state is in some doubt; see the notes after the results.", "structure": {"cell": {"a": 7.985, "c": 13.603}, "sites": [["Ba", "4a", 0, 0, 0.25], ["La", "8h", 0.1643, 0.6643, 0], ["Co", "4b", 0, 0.5, 0.25], ["S", "4c", 0, 0, 0], ["S", "16l", 0.147, 0.647, 0.3624]], "relaxed_in": "r²SCAN", "starting_structure": "a measured one from the Crystallography Open Database"}, "values": {"has_imaginary_modes": false, "highest_frequency_cm-1": 392, "optical_frequencies_at_gamma_cm-1": [61, 61, 66, 72, 72, 79, 79, 80, 81, 89, 102, 103, 103, 121, 122, 123, 123, 126, 126, 126, 129, 138, 138, 145, 147, 147, 148, 155, 164, 164, 166, 167, 181, 181, 189, 197, 211, 211, 212, 217, 223, 246, 246, 330, 330, 353, 355, 355, 360, 362, 374], "highest_longitudinal_frequency_at_gamma_cm-1": 389, "frequencies_at_zone_boundary_cm-1": {"q = (1/2, 0, 1/2)": [51, 51, 58, 58, 70, 70, 76, 76, 82, 82, 86, 86, 95, 95, 99, 99, 114, 114, 117, 117, 123, 123, 129, 129, 142, 142, 144, 144, 150, 150, 161, 161, 172, 172, 181, 181, 185, 185, 206, 206, 210, 210, 235, 235, 244, 244, 330, 330, 353, 353, 366, 366, 373, 373], "q = (0, 0, 1)": [52, 52, 61, 61, 68, 68, 68, 80, 80, 83, 86, 86, 88, 98, 104, 104, 108, 108, 119, 122, 122, 130, 133, 134, 134, 136, 143, 143, 152, 162, 162, 163, 166, 171, 176, 189, 189, 193, 197, 200, 204, 211, 211, 230, 249, 249, 330, 330, 354, 354, 356, 365, 371, 392], "q = (1/2, 1/2, 0)": [58, 60, 60, 61, 65, 66, 72, 73, 74, 79, 81, 83, 87, 105, 111, 112, 113, 116, 116, 117, 121, 122, 124, 124, 131, 137, 141, 147, 150, 156, 160, 168, 172, 172, 176, 182, 183, 194, 198, 207, 209, 216, 227, 227, 244, 262, 329, 330, 354, 354, 357, 359, 366, 386]}, "dispersion_cm-1": {"(ζ, 0, 0)": {"ζ = 0": [0, 0, 0, 61, 61, 66, 72, 73, 79, 79, 80, 81, 89, 102, 103, 103, 121, 123, 123, 123, 126, 126, 129, 130, 138, 145, 147, 147, 148, 155, 160, 164, 166, 167, 181, 181, 182, 189, 197, 211, 212, 217, 223, 245, 246, 250, 330, 330, 353, 355, 360, 362, 369, 374], "ζ = 1/2*": [48, 52, 56, 65, 68, 68, 75, 79, 81, 82, 85, 89, 92, 94, 98, 101, 107, 114, 118, 119, 122, 125, 126, 136, 138, 140, 141, 143, 156, 157, 157, 165, 165, 166, 183, 183, 186, 189, 197, 207, 209, 215, 234, 237, 237, 251, 329, 330, 357, 358, 358, 359, 370, 380], "ζ = 1": [52, 52, 61, 61, 68, 68, 68, 80, 80, 83, 86, 86, 88, 98, 104, 104, 108, 108, 119, 122, 122, 130, 133, 134, 134, 136, 143, 143, 152, 162, 162, 163, 166, 171, 176, 189, 189, 193, 197, 200, 204, 211, 211, 230, 249, 249, 330, 330, 354, 354, 356, 365, 371, 392]}, "(ζ, ζ, 0)": {"ζ = 0": [0, 0, 0, 61, 61, 66, 72, 73, 79, 79, 80, 81, 89, 102, 103, 103, 121, 123, 123, 123, 126, 126, 129, 130, 138, 145, 147, 147, 148, 155, 160, 164, 166, 167, 181, 181, 182, 189, 197, 211, 212, 217, 223, 245, 246, 250, 330, 330, 353, 355, 360, 362, 369, 374], "ζ = 1/4*": [34, 38, 60, 61, 62, 67, 72, 72, 81, 81, 82, 88, 94, 94, 98, 111, 114, 117, 122, 122, 123, 124, 127, 128, 131, 135, 137, 147, 155, 159, 164, 165, 169, 174, 177, 178, 184, 196, 197, 209, 211, 215, 220, 238, 245, 257, 330, 330, 355, 355, 359, 359, 366, 381], "ζ = 1/2": [58, 60, 60, 61, 65, 66, 72, 73, 74, 79, 81, 83, 87, 105, 111, 112, 113, 116, 116, 117, 121, 122, 124, 124, 131, 137, 141, 147, 150, 156, 160, 168, 172, 172, 176, 182, 183, 194, 198, 207, 209, 216, 227, 227, 244, 262, 329, 330, 354, 354, 357, 359, 366, 386]}, "(0, 0, ζ)": {"ζ = 0": [0, 0, 0, 61, 61, 66, 72, 72, 79, 79, 80, 89, 90, 102, 103, 103, 121, 123, 123, 123, 126, 126, 126, 129, 138, 138, 145, 147, 147, 150, 155, 164, 164, 167, 181, 181, 189, 197, 211, 211, 212, 215, 217, 223, 246, 246, 330, 330, 353, 355, 355, 362, 374, 389], "ζ = 1/2*": [32, 32, 56, 65, 65, 67, 69, 69, 80, 82, 82, 89, 90, 93, 104, 104, 114, 114, 122, 125, 127, 127, 130, 134, 134, 138, 142, 150, 150, 157, 158, 158, 162, 171, 185, 186, 186, 186, 205, 207, 211, 211, 215, 226, 248, 248, 330, 330, 354, 354, 356, 364, 372, 390], "ζ = 1": [52, 52, 61, 61, 68, 68, 68, 80, 80, 83, 86, 86, 88, 98, 104, 104, 108, 108, 119, 122, 122, 130, 133, 134, 134, 136, 143, 143, 152, 162, 162, 163, 166, 171, 176, 189, 189, 193, 197, 200, 204, 211, 211, 230, 249, 249, 330, 330, 354, 354, 356, 365, 371, 392]}}, "density_of_states": {"bin_width_cm-1": 20, "percent_of_modes": [0, 1, 4, 11, 11, 9, 12, 9, 8, 7, 7, 4, 4, 0, 0, 0, 4, 5, 5, 1]}, "mean_frequency_cm-1": 168, "mean_frequency_by_element_cm-1": {"Ba": 71, "La": 109, "Co": 185, "S": 208}, "debye_temperature_of_the_mean_frequency_K": 323, "widest_gap_cm-1": 67, "branch_groups": [{"branches": 46, "range_cm-1": [0, 262], "kinetic_energy_percent": {"S": 51, "La": 26, "Ba": 13, "Co": 10}}, {"branches": 2, "range_cm-1": [329, 330], "kinetic_energy_percent": {"S": 80, "Co": 19}}, {"branches": 6, "range_cm-1": [353, 392], "kinetic_energy_percent": {"S": 85, "Co": 14}}], "zero_point_energy_meV_per_atom": 31.3, "vibrational_free_energy_meV_per_atom": {"50 K": 31, "100 K": 26, "200 K": 6, "298 K": -25, "600 K": -163, "1000 K": -405}, "vibrational_entropy_J_per_K_mol_atoms": {"50 K": 4.1, "100 K": 12.5, "200 K": 25.8, "298 K": 34.8, "600 K": 51.6, "1000 K": 64.2}, "isochoric_heat_capacity_J_per_K_mol_atoms": {"50 K": 8.1, "100 K": 16.0, "200 K": 21.6, "298 K": 23.3, "600 K": 24.5, "1000 K": 24.8}, "isochoric_specific_heat_at_298_K_J_per_g_K": 0.331, "mean_on_site_force_constant_N_per_m": {"Ba": 44, "La": 113, "Co": 149, "S": 97}, "rms_displacement_along_one_axis_at_298_K_Å": {"Ba": 0.113, "La": 0.086, "Co": 0.091, "S": 0.103}, "rms_displacement_along_one_axis_at_0_K_Å": {"Ba": 0.043, "La": 0.036, "Co": 0.045, "S": 0.056}, "rms_displacement_by_axis_at_298_K_Å": {"Ba": {"c": 0.109, "perpendicular to c": 0.115}, "La": {"c": 0.092, "perpendicular to c": 0.083}, "Co": {"c": 0.075, "perpendicular to c": 0.097}, "S": {"c": 0.1, "perpendicular to c": 0.104}}}, "ground_state": {"method": "r²SCAN", "program": "dft", "energy_above_hull_meV_per_atom": 0, "magnetic_order": "antiferromagnetic"}, "notes_on_the_results": {"notes": ["The zone's boundary is listed only where a wave doubles the cell. The softest mode there has 47% of its kinetic energy on Ba, 33% on La and 14% on S. Ba moves furthest.", "The forces are those of its calculated antiferromagnetic order at 0 K.", "The remaining notes are on the crystal's structure and ground state.", "Without a U, the gap in r²SCAN of a compound with moments on an open d shell can be several times too narrow."]}, "run_times": {"this_property": ["r²SCAN single point (18 atoms, 4×4×4 k-mesh, spin-polarised): 63 s on 4 vCPUs (AMD EPYC).", "r²SCAN single point, 41 runs (spin-polarised): from 35 s (18 atoms, 4×4×4 k-mesh) to 3.5 min (36 atoms, 32 k-points) on 16 vCPUs (AMD EPYC), summing to 66 min.", "PBEsol+U single point, 5 runs (18 atoms, spin-polarised): from 8 s (16 k-points, light settings) to 64 s (5×5×5 k-mesh) on 4 vCPUs, summing to 2.3 min.", "PBEsol+U search for the lowest filling of the orbitals, 2 runs (18 atoms, 2×2×2 k-mesh, spin-polarised, light settings): 6 to 22 s each on 4 vCPUs (AMD EPYC).", "PBEsol+U relaxation (18 atoms, 3×3×3 k-mesh, spin-polarised, 6 steps): 32 s on 4 vCPUs (AMD EPYC 9R45).", "PBEsol+U single point with band energies, 2 runs (18 atoms, 5×5×5 k-mesh, spin-polarised): 90 s (bands at 27 k-points) and 6.3 min (bands at 42 k-points) on 4 vCPUs.", "PBEsol+U DFPT permittivity and Born charges with their ground state (18 atoms, 75 k-points, 144-point k-mesh for the field's response in a reduced basis, spin-polarised): 5.8 min on 16 vCPUs (AMD EPYC).", "phonopy, phonon spectrum and thermal properties from given force constants (18 atoms): 5 s on 4 vCPUs (Intel Xeon).", "phonopy, phonon density of states from given force constants (18 atoms): 2 s on 4 vCPUs (Intel Xeon).", "phonopy, phonon dispersion from given force constants (18 atoms): 2 s on 4 vCPUs (Intel Xeon).", "Together these used 20 vCPU-hours."]}}